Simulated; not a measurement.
{"material": "amorphous SiO₂/largely crystalline HfO₂ with an oxide layer of 75% P and 25% Dy", "family": "dipole layers between amorphous silica and largely crystalline hafnia", "design": {"dopant": "Dy", "codopant": "P", "share": 75}, "added_cations_1e14_per_cm2": {"Dy": 1.81, "P": 5.44}, "method": "Learned potentials made this structure. NEP89 quenched the two films, and PET-MAD relaxed them, and then, with every mass set to 25 u, melted the middle of the stack at 5000 K, held it at 3200 K for 4.5 ps, cooled it to 1400 K in 9 ps and then to 100 K, and relaxed it. r²SCAN in our DFT code at 500 eV (PAW, Γ point, dipole correction) then relaxed it for up to 12 steps, towards 0.12 eV/Å. Atoms tagged 0 stayed where the potentials put them, and those tagged 2 moved as one body. The undoped stacks' and crystalline oxides' values were calculated beforehand in our DFT code, with the same PAW files. A threshold shift is the vacuum step of a blank, which is the same stack with a layer of HfO₂, less this stack's. The learned potential is poor for open 4f shells, so it melted Y in place of Dy, and only the DFT relaxation tells the two apart. There Dy is trivalent, with its 4f electrons held in the core, so their levels are left out of the gap. In trials with P alone, no chain of bonds joined the silica to the hafnia in 3 of 16 cells. The shift of such a cell is that of two separate faces with the oxide between them, and not of a bonded gate stack.", "check_against_measurements": "This method missed its check: for six elements, differences between mean shifts were 0.32 V off, where 0.25 was allowed and predicting no change gives 0.44. That supports a large change's direction, and not its size. The other quantities are unchecked. Measured with Dy alone, in other stacks: about −0.25 V from a 1 nm cap, of which an unknown share reached the interface (Van Elshocht et al., Journal of Vacuum Science and Technology B 27, 209, 2009). No measured shift was compared for P.", "limits": "There is no silicon channel, gate metal or fixed charge, and the layer was put at the interface by hand. The potentials have no explicit long-range electrostatics. PET-MAD's energies favour large dipoles more than r²SCAN's do, so it probably exaggerates differences between layers. The slab's free faces can set its gap. The melt's height is fixed by an assumed volume for each oxide, which the added thickness mostly repeats.", "note": "This is one small glass. Its step scatters from glass to glass by 0.6 to 1.2 V, depending on the layer, so only the mean of many is a prediction. A state's shares are as our DFT code divides it among the atoms, and another division would give other shares.", "caution": "Some of these results are doubtful; see the notes after them.", "zero_of_the_shifts": "The blank only adds HfO₂ to HfO₂, which should shift nothing, yet its vacuum step lies 0.26 ± 0.05 V from that of the stack with no layer, for an unknown cause. So the zero of these shifts is unsure by about that much, and those from the blank were mostly more negative than the measured ones.", "threshold_shift_of_all_cells_V": {"mean": -0.463, "standard_error": 0.103, "cells": 126, "mean_from_the_stack_with_no_layer": -0.189}, "r2SCAN": {"vacuum_step_hafnia_less_silica_eV": 0.322, "slab_gap_eV": 3.428, "highest_filled_state_shares": {"O": 0.95, "Si": 0.0, "Hf": 0.04, "P": 0.0, "Dy": 0.01}, "lowest_empty_state_shares": {"O": 0.69, "Si": 0.29, "Hf": 0.01, "P": 0.01, "Dy": 0.01}, "threshold_shift_V": -0.776, "largest_force_left_eV_per_angstrom": 0.083, "dopants": {"Dy": {"effective_coordination_number": 4.84, "oxygen_bond_angstrom": 2.266, "share_of_its_oxygens_on_Si": 0.36, "share_of_its_oxygens_on_Hf": 0.45}, "P": {"effective_coordination_number": 3.91, "oxygen_bond_angstrom": 1.536, "share_of_its_oxygens_on_Si": 0.32, "share_of_its_oxygens_on_Hf": 0.45}}, "Si_O_Si_bridges": 42, "oxygens_on_one_Si": 12, "O_O_bonds": 0}, "structure_from_the_learned_potentials": {"cell_angstrom": [10.5, 10.5, 30.0], "elements": "O O Si Si Si O O O Si O O Si O O Si O Si O Si Si O O O O O Si O Si O O O O Si O Si Si O O Si O O O O Si O O O O O O Si O O Si O O O O O O Si O Si O Si Si O O O Si Si O O O O O O O Hf O O Hf O Hf O Hf Hf O Hf O Hf Hf O O Hf O O O Hf O O O O O O Hf O O Hf O O Hf O O Hf O Hf O Hf O Hf Hf Hf O Hf O Hf O O O Hf O O O O O O O O O Hf O O Hf O O O P O O P O O Dy O Dy O O O P O O P O O O O O P P", "tags": "11100011100110011011101000011110000000100010011110101111001111101011100022111121112122111221121122212221122111211111211112212211121212112211111211111111111111111111111111", "positions_angstrom": [[2.163, 10.168, 10.164], [8.136, 0.762, 13.002], [0.68, 6.341, 11.066], [5.177, 0.056, 6.772], [10.236, 8.836, 7.158], [8.065, 0.122, 8.471], [3.436, 4.87, 13.923], [1.572, 2.061, 10.741], [8.115, 1.309, 11.543], [1.141, 4.42, 7.552], [4.697, 5.555, 5.592], [1.952, 4.892, 13.276], [10.463, 1.21, 9.041], [2.021, 5.082, 5.187], [1.091, 3.98, 5.985], [2.985, 0.762, 12.43], [3.361, 10.169, 11.291], [6.965, 6.523, 6.735], [9.442, 0.004, 9.304], [4.771, 4.121, 9.228], [1.148, 6.264, 9.468], [5.476, 10.496, 8.335], [7.811, 6.492, 9.205], [4.266, 1.364, 6.373], [8.49, 2.088, 6.743], [3.159, 6.142, 5.717], [2.283, 10.496, 5.402], [5.555, 1.041, 9.621], [6.17, 9.194, 12.72], [1.962, 5.717, 11.861], [5.005, 6.797, 13.276], [9.384, 10.019, 6.362], [2.674, 8.983, 5.915], [4.204, 9.258, 6.493], [2.622, 1.268, 6.386], [8.585, 3.684, 6.399], [8.774, 4.814, 7.579], [2.877, 6.382, 7.305], [1.532, 1.025, 9.455], [6.706, 0.15, 6.166], [2.934, 7.616, 5.034], [1.292, 8.655, 6.747], [9.159, 4.243, 13.495], [8.154, 0.487, 6.893], [1.854, 2.555, 5.807], [9.128, 0.098, 10.891], [3.222, 4.59, 9.182], [5.884, 0.589, 14.433], [5.689, 4.861, 10.359], [9.471, 7.399, 6.965], [4.338, 6.041, 14.556], [7.084, 4.106, 5.808], [6.082, 7.345, 10.982], [6.094, 3.883, 15.964], [6.922, 1.401, 10.45], [3.757, 8.657, 11.786], [10.009, 3.853, 5.552], [5.543, 4.683, 7.955], [8.7, 2.922, 11.454], [10.436, 7.632, 11.617], [6.833, 6.02, 10.437], [3.469, 7.039, 15.524], [1.688, 1.783, 12.384], [2.164, 1.002, 7.945], [5.182, 7.965, 12.191], [2.068, 5.464, 8.368], [7.753, 5.314, 11.676], [4.88, 2.496, 9.296], [5.472, 5.234, 15.391], [8.352, 6.4, 7.598], [6.032, 5.204, 6.482], [10.206, 9.215, 8.739], [9.337, 3.335, 23.322], [1.831, 10.196, 22.703], [9.851, 1.85, 21.375], [4.419, 1.286, 21.26], [4.997, 0.193, 16.763], [8.052, 0.94, 18.685], [3.274, 8.596, 23.152], [4.23, 5.1, 18.598], [7.575, 4.646, 21.356], [4.41, 8.585, 16.848], [9.916, 8.68, 24.966], [5.905, 3.773, 22.062], [1.862, 1.601, 24.628], [3.043, 1.559, 22.965], [1.267, 0.211, 15.314], [3.203, 7.745, 18.426], [9.795, 1.347, 17.712], [4.091, 3.378, 23.118], [8.649, 1.417, 23.117], [7.61, 6.304, 20.121], [0.92, 8.655, 20.343], [6.773, 4.752, 23.862], [5.814, 10.394, 22.124], [0.194, 7.88, 17.267], [9.728, 7.03, 23.081], [7.175, 7.742, 24.893], [5.899, 6.616, 23.941], [1.01, 5.768, 14.251], [9.842, 10.171, 22.826], [1.467, 3.552, 22.828], [1.943, 8.647, 24.782], [6.777, 1.966, 22.45], [1.511, 5.539, 16.913], [0.588, 6.922, 24.542], [1.685, 6.811, 22.843], [0.305, 0.221, 18.941], [1.341, 7.171, 15.719], [2.138, 5.51, 20.738], [1.854, 5.027, 24.851], [0.332, 0.015, 21.034], [6.37, 10.196, 20.154], [1.851, 1.578, 21.13], [3.326, 1.558, 19.607], [9.961, 3.743, 15.883], [8.682, 5.239, 23.083], [8.075, 5.919, 18.304], [0.613, 3.348, 20.75], [2.076, 3.216, 19.258], [0.529, 6.769, 21.143], [2.986, 5.172, 23.142], [0.474, 3.384, 24.522], [2.944, 10.379, 18.846], [8.344, 8.539, 23.488], [9.858, 1.419, 24.81], [1.527, 8.966, 18.406], [10.127, 4.951, 21.447], [9.261, 7.269, 20.47], [7.342, 10.332, 23.486], [1.167, 3.739, 17.492], [9.878, 5.21, 24.863], [6.039, 7.742, 17.076], [5.359, 8.387, 22.704], [7.428, 6.949, 22.513], [4.728, 5.559, 22.016], [3.904, 6.763, 24.203], [4.27, 0.02, 23.39], [2.252, 9.271, 16.411], [5.828, 7.103, 19.978], [3.958, 6.667, 20.091], [3.247, 8.093, 21.27], [10.149, 3.193, 18.714], [0.65, 10.269, 24.416], [4.727, 0.225, 10.696], [5.098, 8.86, 14.875], [7.683, 9.152, 14.688], [8.934, 4.36, 11.963], [4.322, 2.588, 18.162], [5.596, 3.571, 20.024], [8.926, 4.499, 15.111], [1.674, 3.278, 13.029], [1.235, 1.891, 16.713], [8.218, 7.519, 17.0], [5.221, 2.549, 15.621], [9.627, 9.451, 13.047], [7.981, 8.968, 18.605], [3.348, 1.01, 15.043], [9.931, 0.243, 16.093], [7.777, 10.146, 19.514], [8.735, 10.083, 20.727], [0.647, 0.862, 13.287], [5.064, 3.849, 18.622], [0.595, 8.845, 14.487], [7.575, 3.704, 15.308], [10.14, 4.939, 11.248], [6.244, 3.953, 17.58], [8.772, 5.972, 15.306], [4.769, 1.051, 15.534], [6.288, 9.545, 14.253]]}, "structure_after_r2SCAN": {"cell_angstrom": [10.5, 10.5, 30.0], "elements": "O O Si Si Si O O O Si O O Si O O Si O Si O Si Si O O O O O Si O Si O O O O Si O Si Si O O Si O O O O Si O O O O O O Si O O Si O O O O O O Si O Si O Si Si O O O Si Si O O O O O O O Hf O O Hf O Hf O Hf Hf O Hf O Hf Hf O O Hf O O O Hf O O O O O O Hf O O Hf O O Hf O O Hf O Hf O Hf O Hf Hf Hf O Hf O Hf O O O Hf O O O O O O O O O Hf O O Hf O O O P O O P O O Dy O Dy O O O P O O P O O O O O P P", "tags": "11100011100110011011101000011110000000100010011110101111001111101011100022111121112122111221121122212221122111211111211112212211121212112211111211111111111111111111111111", "positions_angstrom": [[2.069, 10.147, 10.138], [8.148, 0.898, 12.967], [0.64, 6.374, 10.965], [5.177, 0.056, 6.772], [10.236, 8.836, 7.158], [8.065, 0.122, 8.471], [3.465, 4.876, 13.725], [1.599, 2.098, 10.656], [8.094, 1.372, 11.492], [1.141, 4.42, 7.552], [4.697, 5.555, 5.592], [1.964, 4.912, 13.127], [10.443, 1.218, 8.998], [2.021, 5.082, 5.187], [1.091, 3.98, 5.985], [2.91, 0.734, 12.382], [3.284, 10.147, 11.246], [6.965, 6.523, 6.735], [9.44, 0.006, 9.296], [4.76, 4.116, 9.222], [1.13, 6.328, 9.374], [5.476, 10.496, 8.335], [7.822, 6.489, 9.182], [4.266, 1.364, 6.373], [8.49, 2.088, 6.743], [3.159, 6.142, 5.717], [2.283, 10.496, 5.402], [5.507, 1.046, 9.614], [6.186, 9.192, 12.49], [1.94, 5.717, 11.704], [5.067, 6.774, 13.093], [9.384, 10.019, 6.362], [2.674, 8.983, 5.915], [4.204, 9.258, 6.493], [2.622, 1.268, 6.386], [8.585, 3.684, 6.399], [8.774, 4.814, 7.579], [2.877, 6.382, 7.305], [1.504, 1.025, 9.428], [6.706, 0.15, 6.166], [2.934, 7.616, 5.034], [1.292, 8.655, 6.747], [9.243, 4.24, 13.313], [8.154, 0.487, 6.893], [1.854, 2.555, 5.807], [9.103, 0.138, 10.865], [3.217, 4.602, 9.181], [5.868, 0.594, 14.158], [5.702, 4.817, 10.351], [9.471, 7.399, 6.965], [4.383, 6.029, 14.37], [7.084, 4.106, 5.808], [5.994, 7.351, 10.778], [6.167, 3.881, 15.74], [6.865, 1.388, 10.439], [3.706, 8.637, 11.704], [10.009, 3.853, 5.552], [5.543, 4.683, 7.955], [8.644, 2.982, 11.269], [10.384, 7.647, 11.52], [6.809, 6.018, 10.382], [3.526, 7.027, 15.328], [1.655, 1.809, 12.296], [2.164, 1.002, 7.945], [5.158, 7.965, 12.032], [2.068, 5.464, 8.368], [7.751, 5.375, 11.627], [4.842, 2.495, 9.254], [5.534, 5.22, 15.166], [8.352, 6.4, 7.598], [6.032, 5.204, 6.482], [10.206, 9.215, 8.739], [9.347, 3.33, 23.02], [1.841, 10.191, 22.402], [9.892, 1.87, 21.098], [4.438, 1.29, 20.979], [5.108, 0.206, 16.523], [8.051, 0.989, 18.38], [3.284, 8.591, 22.85], [4.261, 5.105, 18.272], [7.562, 4.642, 21.04], [4.462, 8.595, 16.647], [9.926, 8.675, 24.665], [5.917, 3.758, 21.78], [1.872, 1.596, 24.326], [3.053, 1.555, 22.664], [1.326, 0.227, 15.117], [3.228, 7.746, 18.164], [9.81, 1.372, 17.446], [4.101, 3.373, 22.816], [8.658, 1.412, 22.816], [7.614, 6.323, 19.85], [0.922, 8.681, 20.079], [6.782, 4.747, 23.561], [5.826, 10.401, 21.83], [0.23, 7.915, 17.033], [9.738, 7.025, 22.779], [7.184, 7.738, 24.591], [5.909, 6.611, 23.64], [1.028, 5.796, 14.078], [9.852, 10.166, 22.525], [1.476, 3.547, 22.527], [1.953, 8.643, 24.48], [6.783, 1.956, 22.15], [1.532, 5.564, 16.697], [0.598, 6.917, 24.24], [1.695, 6.807, 22.541], [0.338, 0.244, 18.651], [1.402, 7.213, 15.526], [2.11, 5.488, 20.428], [1.864, 5.022, 24.549], [0.341, 0.041, 20.754], [6.351, 10.241, 19.827], [1.881, 1.578, 20.819], [3.373, 1.571, 19.324], [10.01, 3.764, 15.688], [8.692, 5.235, 22.781], [8.103, 5.94, 18.035], [0.652, 3.375, 20.467], [2.13, 3.232, 18.983], [0.523, 6.772, 20.856], [2.995, 5.168, 22.841], [0.484, 3.379, 24.221], [3.009, 10.396, 18.544], [8.354, 8.534, 23.186], [9.868, 1.414, 24.508], [1.566, 8.99, 18.182], [10.123, 4.96, 21.156], [9.257, 7.304, 20.197], [7.351, 10.328, 23.184], [1.224, 3.748, 17.238], [9.888, 5.205, 24.561], [6.083, 7.732, 16.764], [5.368, 8.383, 22.403], [7.435, 6.946, 22.202], [4.724, 5.554, 21.695], [3.914, 6.758, 23.902], [4.28, 0.015, 23.088], [2.304, 9.268, 16.171], [5.829, 7.119, 19.666], [3.975, 6.639, 19.82], [3.245, 8.069, 20.969], [10.195, 3.202, 18.444], [0.66, 10.264, 24.114], [4.626, 0.243, 10.645], [5.062, 8.887, 14.622], [7.659, 9.156, 14.466], [8.934, 4.396, 11.812], [4.322, 2.599, 17.82], [5.526, 3.535, 19.749], [8.977, 4.517, 14.916], [1.669, 3.301, 12.922], [1.27, 1.903, 16.441], [8.267, 7.547, 16.755], [5.31, 2.557, 15.353], [9.58, 9.515, 13.01], [7.992, 9.021, 18.316], [3.389, 1.059, 14.89], [9.962, 0.249, 15.832], [7.768, 10.201, 19.217], [8.714, 10.157, 20.436], [0.578, 0.913, 13.144], [5.065, 3.839, 18.331], [0.647, 8.861, 14.272], [7.641, 3.706, 15.084], [10.111, 4.962, 11.046], [6.302, 3.929, 17.354], [8.796, 5.986, 15.077], [4.825, 1.074, 15.316], [6.268, 9.556, 14.023]]}, "notes_on_the_results": {"known_limit": "Where our DFT code holds a lanthanide's 4f shell in the core, it uses pslibrary's PAW files with an added f projector. That projector was set by agreement with VASP, so a repeat in VASP isn't wholly independent. "}, "run_times": ["melt and quench of 2 cells with the learned potential PET-MAD, 64 runs (170 atoms): 3,767 to 6,128 s each on 4 vCPUs (AMD EPYC).", "r²SCAN relaxation in our DFT code, 128 runs (170 atoms): 126 to 942 s each on 16 vCPUs (AMD EPYC, Intel Xeon).", "HSE06 single point in our DFT code, 4 runs (170 atoms): 458 to 932 s each on 16 vCPUs (AMD EPYC, Intel Xeon)."]}